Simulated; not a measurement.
{"material": "P4₂/nmc HfO₂(001), distorted by relaxation, on Fm-3m TaC(100)", "what": "A dielectric film's permittivity, and the inverse capacitance of its ideal interface, calculated in r²SCAN+rVV10", "check_against_measurements": "The interface capacitance from this method failed its check against measurements, so it is only an ideal, abrupt interface's and shouldn't be taken for a real device's. On six measured capacitors it did worse than guessing, being about 60 m²/F too low for two of amorphous Al₂O₃, for which sapphire stood in, and from 7 too low to 9 too high for the others. The permittivities were far better than guessing, but also missed the bars that were set beforehand: the static one through a few crystals with soft modes, and the electronic one narrowly.", "cell": {"method": "Both lattices are from r²SCAN+rVV10 in VASP, and the electrode is strained to fit the film. This is the pair's smallest fit, whose faces needn't be those that would grow. The learned potential PET-MAD, with D3's dispersion, relaxed 32 placings and chose the endings and how the two lie. r²SCAN+rVV10 in our DFT code then relaxed the stack to 0.01 eV/Å, within any symmetry that it nearly had, and with the electrode's last 3 Å held where that potential left it. The DFT runs have no spin. It wasn't searched for unstable modes, and nothing tests whether the two would react.", "film": {"bulk_lattice_lengths_A": [3.564, 3.564, 5.152], "atoms": 108, "thickness_between_outer_atoms_A": 22.8, "plane_at_the_interface_before_relaxing": "4 O"}, "electrode": {"bulk_lattice_lengths_A": [4.455, 4.455, 4.455], "atoms": 50, "thickness_between_outer_atoms_A": 9.1, "plane_at_the_interface_before_relaxing": "5 Ta and 5 C", "strain_in_the_plane": "+1.2% and +1.2%"}, "shortest_distance_across": "2.09 Å, from the electrode's Ta to the film's O"}, "warnings": ["Some of these results are doubtful; see the notes after them."], "definitions": "The permittivity is along the film's normal. For a film of thickness t, 1/C per area is t/(ε ε₀) plus this one interface's inverse capacitance, and a capacitor's other interface adds its own. t counts from where the film would begin if all its atoms had the density of its middle, and each Å by which that plane is moved into the film adds 11.29/ε m²/F. A negative value only means that the film acts thinner than t. The added oxide thickness is the same quantity in Å of SiO₂. The electrode's imperfect screening is included. A small part of that, the Fermi level's rise within its bands, was worked out from its levels outside the program. Here t counts from 1.33 Å above the electrode's highest atom. Our DFT code's own output counts t from the input's dielectric_boundary, midway between the two sides, and lacks that small part, so it prints another value.", "with_relaxed_ions": {"method": "r²SCAN+rVV10, on 4×4 k-points with 0.15 eV of Gaussian smearing. A charged sheet over the film draws in 3×10¹² electrons per cm², and the values come from a straight line through the potential's change in the film. The ions relax in its field, at 0 K, with the film free along its normal and in shear but clamped in its plane. Constant forces cancel those that the first relaxation left.", "program": "Our DFT code (PAW, 500 eV)", "known_error": "The permittivity was a median of 4% from measurements at room temperature, on 39 crystals, but four of the five measured above 30 came out 18 to 110% too high. The inverse capacitance failed its check, and in trials on about 40 stacks a thicker film, a tighter relaxation or an electrode's finer k-mesh moved it by up to 0.8 m²/F, but for one that then fell into another structure.", "warnings": ["Some of these results are doubtful; see the notes after them."], "errors_from_the_lines_bend_and_any_leak_alone": {"permittivity": 0.2, "inverse_capacitance_m2_per_F": 0.09}, "static_permittivity": 18.6, "inverse_interface_capacitance_m2_per_F": 0.2, "added_oxide_thickness_A": 0.1, "notes_on_the_results": {"warnings": ["The gate stack's results may be inaccurate because the permittivity varies by 1.2% near the middle of the film. Use a thicker film of one material."]}}, "with_frozen_ions": {"method": "r²SCAN+rVV10, on 4×4 k-points with 0.15 eV of Gaussian smearing. A charged sheet over the film draws in 3×10¹² electrons per cm², and the values come from a straight line through the potential's change in the film. The ions are frozen.", "program": "Our DFT code (PAW, 500 eV)", "known_error": "The permittivity was 5% too high on average, against 36 measured crystals. This inverse capacitance wasn't compared with measurements. A k-mesh twice as fine moved it by up to 0.3 m²/F on ten electrodes. VASP repeated it within 0.5 on five of the six stacks that had a value in both codes.", "errors_from_the_lines_bend_and_any_leak_alone": {"permittivity": 0.03, "inverse_capacitance_m2_per_F": 0.2}, "electronic_permittivity": 4.61, "inverse_interface_capacitance_m2_per_F": 0.3, "added_oxide_thickness_A": 0.1}, "bulk_crystal": {"method": "The dielectric response of the film's bulk crystal in r²SCAN+rVV10, along the film's normal, at 0 K and in a fixed cell", "program": "our DFT code", "known_error": "Against measurements, the electronic value was 5% too high on average (41 crystals). The static one was a median of 5% off (43), but up to 60% too high where a mode is soft, and over three times too high in rutile.", "warnings": ["Some of these results are doubtful; see the notes after them."], "pressure_at_this_lattice_GPa": 1.3, "static_permittivity": 16.9, "electronic_permittivity": 4.48, "notes_on_the_results": {"warnings": ["The static dielectric tensor may be off by 0.2% because a polar mode is soft. Rerun with .accuracy('high') and without any SCF tolerance, then compare the two tensors."]}}, "structure": {"about": "As relaxed above. The first 108 atoms are the film's.", "cell_in_the_plane_A": [[7.128, 0.0], [0.0, 7.128]], "symbols": "O Hf O O Hf O O Hf O O Hf O O Hf O O Hf O O Hf O O Hf O O Hf O O Hf O O Hf O O Hf O O Hf O O Hf O O Hf O O Hf O O Hf O O Hf O O Hf O O Hf O O Hf O O Hf O O Hf O O Hf O O Hf O O Hf O O Hf O O Hf O O Hf O O Hf O O Hf O O Hf O O Hf O O Hf O O Hf O O Hf O Ta C Ta C Ta C Ta C Ta C Ta C Ta C Ta C Ta C Ta C Ta C Ta C Ta C Ta C Ta C Ta C Ta C Ta C Ta C Ta C Ta C Ta C Ta C Ta C Ta C", "positions_A": "1.78 0.64 39.69; 1.72 2.43 38.75; 7.18 1.89 37.68; 1.91 0.09 37.06; 7.20 0.05 36.22; 7.06 1.65 34.91; 1.72 -0.11 34.55; 1.79 1.72 33.59; 0.18 1.90 32.25; 1.96 0.12 31.99; 0.11 0.04 30.97; -0.08 1.64 29.61; 1.70 -0.15 29.39; 1.78 1.71 28.36; 0.18 1.91 26.99; 1.97 0.13 26.79; 0.11 0.05 25.75; -0.08 1.65 24.40; 1.69 -0.16 24.16; 1.77 1.72 23.14; 0.13 1.91 21.85; 1.99 0.20 21.55; 0.15 0.12 20.51; 0.27 1.83 19.31; 1.61 6.90 18.99; 1.01 1.31 17.47; 6.20 1.83 16.95; 1.78 4.19 39.66; 1.88 6.01 38.77; 7.14 5.86 38.01; 1.69 3.76 36.93; 7.10 3.49 35.91; 6.66 5.46 35.33; 1.26 3.69 34.19; 1.89 5.40 33.27; -0.08 5.93 32.71; 1.70 4.16 31.52; -0.01 3.49 30.65; -0.58 5.47 30.10; 1.20 3.70 28.89; 1.89 5.39 28.03; -0.09 5.98 27.50; 1.69 4.20 26.27; -0.01 3.50 25.41; -0.60 5.49 24.88; 1.20 3.72 23.63; 1.90 5.41 22.76; 7.06 5.96 22.24; 1.71 4.17 20.91; 7.03 3.49 20.33; 6.64 5.44 19.68; 1.73 3.25 17.25; 2.24 5.33 17.35; 0.26 5.99 17.07; 5.16 -0.04 39.56; 5.35 1.72 38.66; 3.54 2.29 38.00; 5.25 0.49 36.84; 3.56 -0.05 35.89; 3.11 1.89 35.30; 4.84 0.10 34.15; 5.45 1.82 33.27; 3.49 2.37 32.70; 5.26 0.61 31.51; 3.56 -0.07 30.64; 2.99 1.91 30.10; 4.76 0.13 28.89; 5.46 1.83 28.03; 3.47 2.41 27.49; 5.25 0.63 26.27; 3.55 -0.08 25.42; 2.99 1.91 24.86; 4.75 0.12 23.67; 5.40 1.81 22.81; 3.44 2.42 22.20; 5.24 0.65 21.05; 3.52 0.01 20.08; 3.21 1.99 19.36; 4.97 0.19 18.47; 4.34 2.11 17.54; 2.89 0.44 17.00; 5.57 3.47 39.70; 5.40 5.21 38.76; 3.64 5.47 37.71; 5.47 3.78 37.12; 3.63 3.60 36.24; 3.48 5.21 34.94; 5.28 3.43 34.58; 5.36 5.27 33.59; 3.75 5.46 32.25; 5.53 3.68 32.00; 3.68 3.61 30.97; 3.48 5.20 29.61; 5.26 3.42 29.40; 5.34 5.27 28.36; 3.75 5.47 26.98; 5.54 3.70 26.79; 3.68 3.61 25.74; 3.47 5.20 24.36; 5.25 3.42 24.19; 5.33 5.29 23.14; 3.74 5.49 21.73; 5.50 3.71 21.63; 3.71 3.66 20.48; 3.55 5.30 19.12; 5.32 3.44 19.00; 5.57 5.49 17.98; 4.22 4.35 16.95; 4.52 4.59 6.21; 3.81 2.45 6.00; 3.80 2.45 8.34; 1.66 3.16 8.27; 4.51 4.59 10.51; 3.80 2.45 10.54; 3.83 2.43 12.78; 4.51 4.58 12.71; 4.57 4.56 14.88; 3.83 2.42 15.07; 5.94 1.74 6.21; 5.23 6.73 6.00; 5.23 6.72 8.34; 3.09 0.31 8.27; 5.94 1.73 10.51; 5.23 6.72 10.53; 5.24 6.70 12.76; 5.95 1.74 12.70; 5.96 1.72 14.87; 5.22 6.71 15.07; 1.67 3.16 6.21; 0.95 1.02 6.00; 0.95 1.02 8.34; 5.94 1.74 8.27; 1.67 3.16 10.53; 0.96 1.02 10.54; 0.94 1.03 12.78; 1.67 3.16 12.73; 1.64 3.20 14.89; 0.96 1.04 15.03; 3.09 0.31 6.21; 2.38 5.30 6.00; 2.38 5.30 8.34; 0.24 6.01 8.27; 3.09 0.31 10.51; 2.38 5.30 10.54; 2.37 5.31 12.80; 3.09 0.31 12.73; 3.15 0.30 14.91; 2.35 5.31 15.08; 0.24 6.02 6.21; 6.66 3.87 6.00; 6.65 3.87 8.34; 4.51 4.59 8.27; 0.24 6.02 10.51; 6.66 3.87 10.52; 6.66 3.88 12.72; 0.25 6.01 12.72; 0.16 6.03 14.90; 6.66 3.88 14.95"}, "notes_on_the_results": {"warnings": ["In the film's middle, bonds have changed by 0.33 Å rms and the spacing by +1.6%. So it is no longer quite the named crystal.", "At the interface, 1 O of the film's atoms lost at least half of their bonds within it."]}, "run_times": ["structure search with the learned potential PET-MAD and D3 (158 atoms): 438 s on 16 vCPUs (AMD EPYC).", "r²SCAN+rVV10 relaxation of the stack in our DFT code (158 atoms): 1,256 s on 32 vCPUs (AMD EPYC).", "r²SCAN+rVV10 gating of the stack with frozen ions in our DFT code (158 atoms): 821 s on 32 vCPUs (AMD EPYC).", "r²SCAN+rVV10 gating of the stack with relaxed ions in our DFT code (158 atoms): 2,971 s on 60 vCPUs (Intel Xeon).", "r²SCAN+rVV10 dielectric response of the bulk crystal in our DFT code (6 atoms): 34 s on 16 vCPUs (AMD EPYC)."]}